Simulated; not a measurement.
{"material": "amorphous SiO₂/largely crystalline HfO₂ with an oxide layer of 75% Ti and 25% Sr", "family": "dipole layers between amorphous silica and largely crystalline hafnia", "design": {"dopant": "Ti", "codopant": "Sr", "share": 25}, "added_cations_1e14_per_cm2": {"Sr": 1.81, "Ti": 5.44}, "method": "Learned potentials made this structure. NEP89 quenched the two films, and PET-MAD relaxed them, and then, with every mass set to 25 u, melted the middle of the stack at 5000 K, held it at 3200 K for 4.5 ps, cooled it to 1400 K in 9 ps and then to 100 K, and relaxed it. r²SCAN at 500 eV (PAW, Γ point, dipole correction) then relaxed it for up to 12 steps, towards 0.12 eV/Å. Atoms tagged 0 stayed where the potentials put them, and those tagged 2 moved as one body. The undoped stacks' and crystalline oxides' values were calculated beforehand in the DFT code, with the same PAW files. A threshold shift is the vacuum step of a blank, which is the same stack with a layer of HfO₂, less this stack's.", "check_against_measurements": "This method missed its check: for six elements, differences between mean shifts were 0.32 V off, where 0.25 was allowed and predicting no change gives 0.44. That supports a large change's direction, and not its size. The other quantities are unchecked. Measured with Sr alone, in other stacks: the most negative of five caps of unknown dose (Kirsch et al., Applied Physics Letters, 2008), whose shifts were 0.25 to 0.6 V in size (Sivasubramani et al., VLSI Symposium 2007). Measured with Ti alone, in other stacks: about +0.25 V for 1 nm of its oxide (Maeng et al., Applied Physics Letters 96, 082905, 2010).", "limits": "There is no silicon channel, gate metal or fixed charge, and the layer was put at the interface by hand. The potentials have no explicit long-range electrostatics. PET-MAD's energies favour large dipoles more than r²SCAN's do, so it probably exaggerates differences between layers. The slab's free faces can set its gap. The melt's height is fixed by an assumed volume for each oxide, which the added thickness mostly repeats.", "note": "This is one small glass. Its step scatters from glass to glass by 0.6 to 1.2 V, depending on the layer, so only the mean of many is a prediction. A state's shares are as the DFT code divides it among the atoms, and another division would give other shares.", "zero_of_the_shifts": "The blank only adds HfO₂ to HfO₂, which should shift nothing, yet its vacuum step lies 0.26 ± 0.05 V from that of the stack with no layer, for an unknown cause. So the zero of these shifts is unsure by about that much, and those from the blank were mostly more negative than the measured ones.", "threshold_shift_of_all_cells_V": {"mean": -0.443, "standard_error": 0.079, "cells": 128, "mean_from_the_stack_with_no_layer": -0.178}, "r2SCAN": {"vacuum_step_hafnia_less_silica_eV": -1.909, "slab_gap_eV": 2.486, "highest_filled_state_shares": {"O": 0.95, "Si": 0.02, "Hf": 0.01, "Ti": 0.02, "Sr": 0.0}, "lowest_empty_state_shares": {"O": 0.18, "Si": 0.0, "Hf": 0.03, "Ti": 0.79, "Sr": 0.0}, "threshold_shift_V": 0.893, "largest_force_left_eV_per_angstrom": 0.868, "dopants": {"Sr": {"effective_coordination_number": 5.89, "oxygen_bond_angstrom": 2.608, "share_of_its_oxygens_on_Si": 0.46, "share_of_its_oxygens_on_Hf": 0.38}, "Ti": {"effective_coordination_number": 4.45, "oxygen_bond_angstrom": 1.876, "share_of_its_oxygens_on_Si": 0.41, "share_of_its_oxygens_on_Hf": 0.41}}, "Si_O_Si_bridges": 43, "oxygens_on_one_Si": 10, "O_O_bonds": 0}, "structure_from_the_learned_potentials": {"cell_angstrom": [10.5, 10.5, 29.0], "elements": "O Si O O O Si Si Si Si O O Si O O O O Si O O O O O O Si O Si O O O O O Si O O O O Si O O Si O O Si O Si Si O O O Si Si Si Si O Si Si O Si O O O Si Si O O O O O O O O O O Hf O O O Hf Hf Hf O O O Hf O O O O Hf Hf Hf Hf O Hf Hf O O O O O Hf Hf O O O Hf Hf Hf O O O O O O O Hf O O O O O O O Hf O O Hf Hf Hf O O Hf O O O O Hf O O O O O O Hf O Ti O Sr Ti O O Ti O O Ti Ti O O O O Ti O O Sr O O", "tags": "1001110111111100000110001101011101111010101110000101000111010000011100012222111221212111111121221122212122212222111211122112121221112211221122121111111111111111111111", "positions_angstrom": [[1.378, 8.558, 12.982], [4.524, 10.298, 5.933], [1.972, 4.996, 6.479], [3.323, 0.132, 9.896], [3.785, 2.737, 10.079], [5.269, 2.058, 13.106], [3.104, 3.962, 7.05], [8.076, 6.546, 11.347], [6.083, 8.941, 11.158], [0.93, 8.252, 10.402], [8.327, 6.49, 12.913], [0.547, 9.104, 11.712], [4.776, 1.086, 11.889], [7.497, 2.869, 10.678], [4.598, 0.019, 7.571], [3.506, 0.895, 5.27], [0.924, 6.164, 6.945], [7.426, 4.479, 6.327], [9.435, 8.549, 8.643], [5.171, 3.648, 16.33], [7.011, 10.205, 11.586], [1.912, 10.171, 6.875], [0.801, 6.593, 8.514], [9.848, 1.529, 6.278], [8.471, 8.226, 16.333], [5.182, 7.816, 13.755], [3.828, 8.836, 5.709], [9.06, 1.338, 12.161], [4.62, 3.964, 6.382], [0.545, 3.426, 12.891], [1.822, 4.482, 10.816], [10.361, 7.478, 9.48], [3.237, 8.404, 8.228], [6.844, 1.774, 13.221], [5.071, 6.226, 13.351], [2.954, 4.593, 13.2], [3.504, 1.396, 10.9], [7.57, 10.186, 7.527], [8.446, 3.759, 13.148], [2.565, 8.672, 6.754], [9.394, 9.133, 11.844], [9.697, 3.078, 6.684], [7.902, 2.563, 12.252], [7.113, 7.763, 10.934], [4.405, 4.987, 12.595], [2.15, 1.126, 6.153], [9.974, 0.565, 7.591], [9.91, 5.659, 6.561], [6.497, 2.114, 6.914], [3.27, 4.281, 10.089], [7.138, 0.727, 6.343], [8.582, 10.435, 11.361], [8.919, 4.444, 7.032], [8.658, 4.427, 8.651], [4.135, 9.626, 8.856], [7.352, 4.178, 9.633], [5.379, 9.114, 9.715], [1.495, 4.648, 12.434], [6.092, 4.233, 8.529], [2.452, 1.776, 12.058], [2.488, 2.455, 7.049], [8.942, 10.105, 8.409], [6.124, 3.7, 6.985], [1.508, 7.546, 6.271], [8.492, 1.073, 5.498], [7.216, 5.31, 10.743], [8.776, 0.316, 9.821], [9.414, 6.586, 10.419], [3.309, 4.565, 8.515], [6.03, 0.002, 5.397], [0.724, 1.404, 5.421], [4.276, 5.206, 10.98], [3.487, 2.637, 21.912], [5.237, 3.753, 22.193], [10.49, 5.163, 21.711], [5.23, 5.124, 23.662], [0.807, 0.793, 14.177], [7.033, 0.202, 19.599], [7.041, 5.458, 19.682], [6.99, 1.17, 23.303], [6.988, 10.414, 21.721], [8.793, 1.329, 19.779], [1.736, 10.374, 23.675], [5.347, 2.716, 18.424], [6.985, 7.887, 21.904], [0.806, 0.151, 11.415], [1.7, 9.29, 20.008], [9.855, 5.913, 15.06], [1.54, 8.054, 17.855], [3.481, 10.43, 19.556], [10.5, 5.491, 19.578], [1.569, 2.878, 18.184], [3.476, 5.164, 21.711], [8.77, 2.812, 18.212], [8.741, 3.752, 22.196], [8.734, 5.127, 23.663], [1.9, 1.28, 19.431], [5.324, 3.982, 20.09], [8.743, 10.374, 23.673], [5.238, 10.375, 23.676], [5.235, 9.005, 22.203], [3.499, 5.24, 19.658], [3.484, 10.413, 21.719], [7.292, 5.547, 15.326], [10.49, 2.637, 21.914], [3.481, 6.415, 23.297], [1.738, 3.754, 22.2], [0.016, 0.194, 19.541], [10.489, 10.415, 21.715], [10.484, 7.889, 21.907], [5.241, 2.317, 23.722], [1.73, 7.568, 23.726], [10.478, 9.424, 17.934], [5.14, 6.52, 19.705], [5.167, 1.214, 19.776], [3.489, 1.168, 23.303], [7.052, 1.624, 18.035], [8.705, 4.045, 19.971], [8.779, 9.316, 19.985], [1.74, 2.317, 23.73], [5.235, 7.565, 23.725], [3.477, 3.79, 18.295], [7.026, 6.692, 17.973], [6.982, 6.418, 23.292], [8.791, 3.206, 16.115], [6.98, 5.163, 21.707], [5.296, 7.98, 18.297], [8.736, 9.005, 22.199], [10.49, 1.166, 23.303], [6.693, 8.137, 14.253], [2.055, 6.506, 19.147], [8.682, 8.017, 18.288], [6.992, 2.638, 21.909], [8.731, 7.567, 23.724], [5.17, 9.198, 20.07], [1.671, 4.089, 20.077], [1.733, 9.005, 22.2], [3.483, 7.888, 21.912], [2.07, 2.836, 16.219], [4.045, 1.373, 17.406], [1.734, 5.125, 23.673], [8.739, 2.318, 23.73], [10.37, 6.878, 18.096], [10.483, 6.419, 23.296], [8.707, 6.583, 19.9], [3.784, 2.46, 15.985], [4.377, 1.645, 14.405], [9.67, 10.414, 15.728], [6.074, 5.314, 16.66], [9.746, 8.392, 14.26], [0.882, 6.043, 12.905], [0.664, 7.271, 14.295], [4.976, 8.659, 12.312], [3.477, 8.98, 18.055], [8.794, 4.447, 14.824], [0.683, 1.579, 12.641], [4.113, 8.36, 14.76], [6.907, 4.197, 18.064], [1.477, 7.776, 15.904], [4.733, 6.431, 16.987], [8.268, 7.336, 14.674], [10.399, 1.573, 17.875], [10.483, 4.131, 18.12], [3.069, 10.09, 13.688], [5.274, 3.644, 12.831], [6.874, 9.284, 18.177]]}, "structure_after_r2SCAN": {"cell_angstrom": [10.5, 10.5, 29.0], "elements": "O Si O O O Si Si Si Si O O Si O O O O Si O O O O O O Si O Si O O O O O Si O O O O Si O O Si O O Si O Si Si O O O Si Si Si Si O Si Si O Si O O O Si Si O O O O O O O O O O Hf O O O Hf Hf Hf O O O Hf O O O O Hf Hf Hf Hf O Hf Hf O O O O O Hf Hf O O O Hf Hf Hf O O O O O O O Hf O O O O O O O Hf O O Hf Hf Hf O O Hf O O O O Hf O O O O O O Hf O Ti O Sr Ti O O Ti O O Ti Ti O O O O Ti O O Sr O O", "tags": "1001110111111100000110001101011101111010101110000101000111010000011100012222111221212111111121221122212122212222111211122112121221112211221122121111111111111111111111", "positions_angstrom": [[1.368, 8.763, 12.914], [4.524, 10.298, 5.933], [1.972, 4.996, 6.479], [3.385, 0.121, 9.93], [3.142, 2.73, 10.255], [5.32, 2.254, 13.033], [3.104, 3.962, 7.05], [8.037, 6.575, 11.296], [6.04, 9.013, 11.126], [0.968, 8.288, 10.36], [8.297, 6.452, 12.874], [0.579, 9.253, 11.583], [4.933, 1.519, 11.649], [7.506, 2.878, 10.63], [4.598, 0.019, 7.571], [3.506, 0.895, 5.27], [0.924, 6.164, 6.945], [7.426, 4.479, 6.327], [9.435, 8.549, 8.643], [4.596, 4.326, 15.792], [6.977, 10.269, 11.555], [1.912, 10.171, 6.875], [0.801, 6.593, 8.514], [9.848, 1.529, 6.278], [7.956, 8.932, 15.908], [5.2, 8.028, 13.574], [3.828, 8.836, 5.709], [9.033, 1.332, 12.178], [4.62, 3.964, 6.382], [0.714, 3.383, 12.633], [1.791, 4.911, 10.824], [10.379, 7.496, 9.474], [3.237, 8.404, 8.228], [6.891, 1.908, 13.243], [4.879, 6.434, 13.252], [3.022, 4.538, 13.164], [3.467, 1.343, 10.996], [7.57, 10.186, 7.527], [8.586, 3.864, 12.924], [2.565, 8.672, 6.754], [9.414, 9.177, 11.71], [9.697, 3.078, 6.684], [7.955, 2.618, 12.185], [7.046, 7.79, 10.967], [4.451, 5.064, 12.529], [2.15, 1.126, 6.153], [9.974, 0.565, 7.591], [9.91, 5.659, 6.561], [6.497, 2.114, 6.914], [3.127, 4.341, 10.087], [7.138, 0.727, 6.343], [8.553, 10.475, 11.307], [8.919, 4.444, 7.032], [8.658, 4.427, 8.651], [4.135, 9.626, 8.856], [7.349, 4.186, 9.609], [5.425, 9.117, 9.642], [1.521, 4.755, 12.432], [6.092, 4.233, 8.529], [2.588, 1.225, 12.365], [2.488, 2.455, 7.049], [8.942, 10.105, 8.409], [6.124, 3.7, 6.985], [1.508, 7.546, 6.271], [8.492, 1.073, 5.498], [7.192, 5.341, 10.692], [8.712, 0.372, 9.779], [9.412, 6.636, 10.434], [3.309, 4.565, 8.515], [6.03, 0.002, 5.397], [0.724, 1.404, 5.421], [4.31, 5.112, 10.918], [2.959, 3.311, 21.357], [4.709, 4.428, 21.638], [9.962, 5.838, 21.156], [4.702, 5.799, 23.107], [0.622, 0.888, 14.176], [6.486, 0.877, 19.064], [6.48, 6.138, 19.144], [6.462, 1.845, 22.748], [6.46, 11.088, 21.166], [8.256, 1.983, 19.258], [1.208, 11.049, 23.12], [4.792, 3.374, 17.854], [6.456, 8.562, 21.349], [0.686, 0.3, 11.165], [1.188, 9.944, 19.453], [9.572, 6.324, 14.988], [1.019, 8.706, 17.567], [2.969, 11.153, 19.009], [9.994, 6.109, 19.044], [1.046, 3.527, 17.605], [2.947, 5.839, 21.157], [8.245, 3.454, 17.708], [8.213, 4.427, 21.641], [8.206, 5.801, 23.108], [1.362, 1.93, 18.874], [4.815, 4.665, 19.517], [8.214, 11.049, 23.118], [4.71, 11.05, 23.121], [4.707, 9.68, 21.648], [3.074, 5.955, 19.012], [2.956, 11.087, 21.164], [6.947, 6.11, 15.102], [9.962, 3.312, 21.359], [2.953, 7.09, 22.742], [1.21, 4.429, 21.645], [-0.521, 0.874, 18.994], [9.961, 11.089, 21.16], [9.955, 8.563, 21.352], [4.713, 2.992, 23.168], [1.202, 8.242, 23.172], [9.942, 10.066, 17.435], [4.714, 7.295, 19.446], [4.615, 1.906, 19.233], [2.96, 1.842, 22.748], [6.509, 2.28, 17.516], [8.167, 4.706, 19.429], [8.252, 9.992, 19.479], [1.212, 2.991, 23.175], [4.707, 8.239, 23.17], [2.929, 4.336, 17.833], [6.417, 7.39, 17.425], [6.454, 7.092, 22.737], [8.259, 3.704, 15.661], [6.452, 5.838, 21.152], [4.741, 8.616, 17.854], [8.207, 9.68, 21.644], [9.961, 1.84, 22.748], [6.765, 8.448, 13.597], [1.492, 7.193, 18.823], [8.156, 8.684, 17.86], [6.463, 3.313, 21.354], [8.203, 8.242, 23.169], [4.62, 9.902, 19.521], [1.138, 4.743, 19.508], [1.205, 9.68, 21.645], [2.955, 8.562, 21.358], [1.586, 3.46, 15.644], [3.507, 2.026, 16.821], [1.206, 5.8, 23.119], [8.21, 2.992, 23.175], [9.856, 7.544, 17.61], [9.955, 7.094, 22.742], [8.151, 7.234, 19.362], [3.302, 3.079, 15.332], [4.313, 1.869, 14.239], [8.977, 11.13, 15.177], [5.457, 5.975, 16.202], [9.657, 8.733, 14.138], [0.926, 6.07, 13.09], [0.513, 7.526, 14.204], [4.792, 8.837, 12.192], [2.965, 9.71, 17.48], [8.408, 4.986, 14.414], [0.764, 1.548, 12.571], [4.535, 8.436, 14.978], [6.346, 4.865, 17.489], [1.43, 8.209, 15.652], [3.944, 6.679, 17.192], [8.161, 7.764, 14.52], [9.858, 2.213, 17.352], [9.954, 4.777, 17.564], [2.807, 10.108, 14.523], [5.459, 3.879, 12.91], [6.344, 9.93, 17.7]]}, "run_times": ["melt and quench of 2 cells with the learned potential PET-MAD, 64 runs (166 atoms): 2,059 to 6,243 s each on 4 vCPUs (AMD EPYC, Intel Xeon).", "r²SCAN relaxation, 128 runs (166 atoms): 95 to 902 s each on 16 vCPUs (AMD EPYC, Intel Xeon).", "HSE06 single point, 4 runs (166 atoms): 474 to 616 s each on 16 vCPUs (AMD EPYC)."]}